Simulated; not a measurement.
{"formula": "TlGeSbO6", "space_group": "P-31c", "property": "electric field gradients and quadrupole couplings", "method": {"name": "r²SCAN", "program": "dft", "known_error": "In our tests on 74 crystals, 83 quadrupole couplings of various elements lay typically 10% from the measured ones, and within 25% four times in five, though small ones can be far off."}, "notes": ["The gradients are for atoms at rest. Vzz is the tensor's principal value of largest size. A coupling is the size of eQVzz/h, for the isotope's tabulated quadrupole moment Q (Stone, IAEA, INDC(NDS)-0833, 2021).", "Spin–orbit coupling is left out, which can move the gradients at and beside Tl and Sb. In our tests it moved some heavy elements' by next to nothing, and Bi's in Bi₂Se₃ by over half.", "We haven't compared a gradient at Tl with measurement, so the known error doesn't cover it.", "The remaining notes are on the crystal's structure and ground state.", "The gap in r²SCAN is typically 20 to 30% too narrow, by our tests."], "values": {"sites": {"Tl": {"Vzz_1e21_V_per_m2": -3.41, "asymmetry": 0.0}, "Ge": {"Vzz_1e21_V_per_m2": 1.83, "asymmetry": 0.0, "isotope": "73Ge", "quadrupole_coupling_size_MHz": 8.67, "highest_NQR_line_MHz": 1.45}, "Sb": {"Vzz_1e21_V_per_m2": 5.62, "asymmetry": 0.0, "Vzz_axis": "along c", "isotope": "121Sb", "quadrupole_coupling_size_MHz": 73.8, "highest_NQR_line_MHz": 22.1}, "O": {"Vzz_1e21_V_per_m2": -11.4, "asymmetry": 0.09, "isotope": "17O", "quadrupole_coupling_size_MHz": 7.04, "highest_NQR_line_MHz": 2.11}}}, "structure": {"cell": {"a": 5.116, "c": 9.456}, "sites": [["Tl", "2b", 0, 0, 0], ["Ge", "2c", "1/3", "2/3", 0.25], ["Sb", "2d", "2/3", "1/3", 0.25], ["O", "12i", 0.0125, 0.3725, 0.1385]], "relaxed_in": "r²SCAN", "starting_structure": "a calculated one from the Alexandria database"}, "ground_state": {"method": "r²SCAN", "program": "dft", "energy_above_hull_meV_per_atom": 0, "magnetic_order": "none"}, "notes_on_the_results": {"notes": ["By Löwdin's projections, Sb's p orbital along the axis of Vzz holds 0.57 electrons, and the two across it 0.58 each on average. These counts move charge from anions to cations, so they compare only between sites with like neighbours, and to about 0.03 electron. In our tests an imbalance of under 0.2 electron followed the gradient poorly."]}, "run_times": {"this_property": ["r²SCAN single point with electric field gradients (18 atoms, 256 k-points): 25 s on 4 vCPUs (Intel Xeon).", "r²SCAN single point (18 atoms, 256 k-points): 35 s on 4 vCPUs (Intel Xeon).", "Together these used 4.0 vCPU-minutes."]}}